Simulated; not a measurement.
{"formula": "Tl3CrPu2Se6", "space_group": "C2/m", "property": "relaxed structure and formation energy", "method": {"name": "r²SCAN+rVV10", "program": "dft", "known_error": "On compounds of Pa to Cm in our tests, with or without rVV10, it missed over 50 measured formation enthalpies by 0.07 to 0.08 eV per atom and 147 volumes by 2.2% on average."}, "notes": ["A learned potential took the relaxation's first steps, and DFT finished it. No distortion of lower symmetry was looked for, except any that an order of spins or orbitals brings, so the crystal may be unstable against one.", "The values with spin–orbit coupling rest on a further run, with no atom moved and the spins started along c. All the others leave it out. With Pa to Cm we haven't tested the coupling's effect on the formation energy against measurement, and it can differ much between functionals and between programs.", "The hull is built from a list of measured and predicted phases of these elements, in the same method. Most of those were relaxed by a learned potential and then loosely by DFT, which in a few left the potential's cell as it was.", "In our tests the cohesive energies of 22 transition metals missed by 0.4 eV per atom on average, and a compound carries its elements' errors in proportion.", "In our tests the cohesive energies of Th to Cm missed by up to 1 eV per atom.", "Without spin–orbit coupling, which lowers free atoms of Tl, Pb, Bi and Po, the cohesive energy is too high.", "The density takes Pu's mass number as 244.", "A label such as Tl1 counts that element's sites, in the structure's order.", "Our list of phases has no other structure of this formula, so none was compared.", "A partly filled 5f shell has several states in r²SCAN, and a calculation can end in one that is up to 0.1 eV per atom above the lowest, with another gap and another ranking of the magnetic orders.", "The moments on plutonium are the spins alone, without the orbital moment, which opposes the spin and is usually as large or larger. The real moments on plutonium, and their order, may be quite different, or they may vanish. With five 5f electrons plutonium's real moment is about 1 μB at most, and with six it is zero, so a larger spin here doesn't mean a larger real moment.", "Plutonium has no stable isotope, so this crystal is radioactive.", "Its two gaps alone don't show whether spin–orbit coupling has inverted the bands.", "r²SCAN+rVV10 can choose the wrong magnetic order, or give one to a crystal that really has none."], "structure": {"cell": {"a": 7.18, "b": 12.183, "c": 7.918, "beta": 107.07}, "sites": [["Tl", "2a", 0, 0, 0], ["Tl", "4g", 0, 0.3242, 0], ["Cr", "2d", 0, 0.5, 0.5], ["Pu", "4h", 0, 0.1663, 0.5], ["Se", "4i", 0.2653, 0, 0.7052], ["Se", "8j", 0.2165, 0.3483, 0.6964]], "relaxed_in": "r²SCAN+rVV10", "before_relaxation": {"source": "a calculated one from the Alexandria database", "space_group": "C2/m", "cell": {"a": 7.074, "b": 12.23, "c": 8.076, "beta": 107.03}, "sites": [["Tl", "2a", 0, 0, 0], ["Tl", "4g", 0, 0.3264, 0], ["Cr", "2d", 0, 0.5, 0.5], ["Pu", "4h", 0, 0.1657, 0.5], ["Se", "4i", 0.2558, 0, 0.702], ["Se", "8j", 0.2195, 0.3449, 0.6941]]}}, "values": {"formation_energy_eV_per_atom": -1.125, "energy_above_hull_meV_per_atom": 44, "cohesive_energy_eV_per_atom": 3.99, "band_gap_eV": 0.18, "gap_is_direct": true, "least_direct_gap_eV": 0.18, "density_g_per_cm3": 8.16, "volume_Å3_per_atom": 27.59, "magnetic_order": "ferromagnetic", "kind_of_order_is_decided_in_this_method": true, "net_moment_μB_per_formula_unit": 13.0, "formation_energy_with_spin_orbit_eV_per_atom": -1.078, "band_gap_with_spin_orbit_eV": 0.09, "dimensions_of_bonding": 3, "is_polar": false, "nearest_neighbours_Å": {"Cr–Se": 2.61, "Pu–Se": 2.89, "Tl–Se": 3.23}, "neighbours": {"Tl1": "6 Se (4 at 3.23 and 2 at 3.42 Å) [TlSe₆ octahedron, angles 70 to 110°]", "Tl2": "6 Se (2 at 3.24, 2 at 3.25 and 2 at 3.39 Å) [TlSe₆ octahedron, angles 71 to 105°]", "Cr": "6 Se (4 at 2.61 and 2 at 2.66 Å) [CrSe₆ octahedron]", "Pu": "6 Se (2 at 2.89, 2 at 2.91 and 2 at 2.93 Å) [PuSe₆ octahedron, angles 79 to 96°]", "Se1": "1 Cr at 2.66 Å, 2 Pu at 2.93 Å and 3 Tl (2 at 3.25 and 1 at 3.42 Å)", "Se2": "1 Cr at 2.61 Å, 2 Pu at 2.89 and 2.91 Å and 3 Tl (1 at 3.23, 1 at 3.24 and 1 at 3.39 Å)"}, "shortest_distances_of_other_pairs_Å": {"Tl–Tl": 3.95}, "lowest_mixture_of_other_formulas": [{"formula": "TlPuSe2", "space_group": "R-3m", "share_of_atoms": 0.667, "formation_energy_eV_per_atom": -1.394, "structure_is_from": "Alexandria"}, {"formula": "TlCrSe2", "space_group": "P-3m1", "share_of_atoms": 0.333, "formation_energy_eV_per_atom": -0.72, "structure_is_by_analogy": true}], "energy_above_that_mixture_meV_per_atom": 44}, "notes_on_the_results": {"notes": ["Through its 6 Se, each Tl shares edges with 6 Tl, 2 Cr and 4 Pu, and corners with 2 Cr and 4 Pu. Through its 6 Se, Cr shares edges with 6 Tl and 6 Pu, and corners with 6 Tl. Through its 6 Se, Pu shares edges with 6 Tl, 3 Cr and 3 Pu, and corners with 6 Tl.", "The formation energy is relative to hcp Tl, antiferromagnetic bcc Cr, distorted δ-Pu (not its usual form, antiferromagnetic in r²SCAN+rVV10, unlike the real metal) and trigonal Se.", "The band gap is direct, at the zone-boundary point k = (0, 0, 0.5). Both edges of the gap belong to the majority spin. r²SCAN puts the filled 5f levels of plutonium too high and the empty ones too low, so the real gap may be much wider than r²SCAN's. Here k is in the reciprocal axes of the conventional cell.", "A run with spin–orbit coupling can settle in several states, so it was started both afresh and from the saved density of a run without the coupling. The two ended 2 meV per Pu atom apart, which is too close to rank. The values with the coupling are those of the start from the density, and the fresh start had no gap, or one under 0.05 eV. These starts can't rule out a still lower state. Each run that read the density was on the DFT code, and its time includes a repeat of the run that saved it."]}, "run_times": {"relaxation_and_ground_state": ["The learned potential PET-OMat, first guess at the structure, which DFT may not use (12 atoms): 8 s on 4 vCPUs (Intel Xeon).", "r²SCAN+rVV10 single point, 8 runs (12 atoms, spin-polarised): from 1.9 min (42 k-points, light settings) to 10 min (30 k-points) on 4 vCPUs (Intel Xeon), summing to 29 min.", "r²SCAN+rVV10 single point, 12 runs (spin-polarised): from 37 s (24 atoms, 18 k-points, light settings) to 10 min (12 atoms, 192 k-points) on 16 vCPUs, summing to 32 min.", "r²SCAN+rVV10 relaxation, with its SCF unconverged (12 atoms, 108 k-points, spin-polarised): 5.5 min on 16 vCPUs (Intel Xeon).", "r²SCAN+rVV10 relaxation, 6 runs (spin-polarised): from 2.9 min (24 atoms, 96 k-points, 2 steps) to 56 min (12 atoms, 108 k-points, 10 steps) on 16 vCPUs, summing to 88 min.", "r²SCAN+rVV10 single point with band energies, 3 runs (12 atoms, spin-polarised): from 97 s (36 k-points, bands at 16 k-points) to 5.4 min (192 k-points, bands at 135 k-points) on 16 vCPUs (Intel Xeon), summing to 12 min.", "r²SCAN+rVV10+SOC single point with band energies, 2 runs (12 atoms, 36 k-points): 4.6 min (bands at 16 k-points) and 25 min (with a search for the band edges over many further k-points) on 16 vCPUs (Intel Xeon).", "r²SCAN+rVV10+SOC single point with band energies, 2 runs (12 atoms, 36 k-points): 18 min (bands at 16 k-points) and 61 min (with a search for the band edges over many further k-points) on 4 vCPUs (Intel Xeon).", "Together these used 52 vCPU-hours."]}}